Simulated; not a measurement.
{"property": "cleavage", "host": "WC", "host_structure": "WC-type", "plane": "(1 0 -1 0)", "series": ["The cleavage of WC-type WC", "The cleavage of WC-type crystals on (1 0 -1 0)"], "definition": "The work of separation is the energy to part the crystal at a cut, per unit area, and so is the sum of the two new faces' energies. The rigid one moves the two sides apart with no atom relaxed, and the traction is its slope with the opening. The cut is the one with the lowest relaxed work that was found in the plane's own cell, and the lowest work also counts any wider cell that was searched. Griffith's toughness is the stress intensity at which a sharp mode-I crack on this plane releases the lowest work, by anisotropic elasticity in plane strain. It is given as a range over the directions of the crack's front. It leaves out lattice trapping and plastic flow, so a ductile metal's real toughness is far higher. The z axis is the plane's normal, so a slab's upper face is (1 0 -1 0).", "method": "r²SCAN in VASP 6.6.1 (a patched build), on 14 atoms that are 17.7 Å thick, in a cell of 2.84 × 2.91 Å, with about 12.5 Å of vacuum once they're apart. The learned potential PET-MAD ranked 3 cuts of the plane's own cell, and searched the lowest for other forms, in 62 relaxations from shakes and bursts of heat. It searched 3 doubled cells and the 2×2 one likewise, for reconstructions and stepped cuts, in 758 more. r²SCAN then relaxed the starts that are listed, and every value and structure here is DFT's. No atom was added or removed, and a reconstruction of a longer period would be missed. Proposed forms in which a layer peels off were left out, since in a metastable crystal they begin another phase. So were clean faces on which the search's heat or hard shakes had put an atom on another element's site, or sunk one metal below another, which takes diffusion. The slab's middle, with 4 of its atoms, was held as in the crystal. The rest was relaxed on 98 k-points, and the energy is on 256 k-points, with Methfessel–Paxton smearing of 0.2 eV and, where its faces differ, a dipole correction. A relaxation had that only if the slab has a gap and its two vacuum levels differ by over 1 eV. The closed cell has the same points in the plane, and its cut was opened by lengthening its third vector, with fewer points along that as it opens, which can move the curve's tail by up to 3% of the work. All values are from plane waves to 600 eV and the PAW datasets W_sv_GW and C_GW_new. Stresses were corrected for the basis's Pulay stress. Moments, parallel on each face, were tried on any d elements among the atoms that lose bonds, and then also on any C or N that loses about three or more. A magnetic state is given if it's over 4 meV lower, so where moments are just setting in, a traction can be too high by a few per cent of the peak. PBEsol, RPBE and r²SCAN+rVV10 repeated the key energies, and the traction at r²SCAN's peak, as single points on its structures, strained to their own lattices, but for r²SCAN+rVV10, which is on r²SCAN's. The other functionals had the starting moments of r²SCAN's magnetic states, and tried no others. Bader's charges are from critic2. Neighbours are listed out to 2.68 Å, or to 1.22 times the nearest one's distance if that is more, and gaps are those on the k-mesh. There is no spin–orbit coupling, zero-point motion or temperature.", "known_errors": "The main method missed its check against published measurements, most of them taken from abstracts or at second hand: Griffith's toughness was off by 64% (1.3 MPa√m) at the median of 12 measured planes of metallic crystals, and too low in 9, as plastic flow adds to the real one, and the order was right in 60% of the pairs whose measurements differ by over 30%. The plane of lowest toughness was one that is seen to cleave most readily in 36 of 47 crystals. In a sample of planes, a finer k-mesh or a thicker slab moved the work by under 1%, but by 3% where a face reconstructs deeply. Single points in a second code, our DFT code, on the same structures gave most works within 2%, and all within about 4%. With dispersion a slab still attracts its images: twice the vacuum raised such functionals' works by up to 0.013 J/m², which is 3% of a layered crystal's. A harder search of the wider cells was then added wherever a wider form competes, except in metallic elements, but such a plane may have a still lower one. The traction is that of the cut of the lowest rigid work, and on the learned potential another cut's peak is over 10% lower in 4% of planes.", "rigid_work_of_separation_J_per_m2": {"r2SCAN": 8.62, "PBEsol": 8.69, "RPBE": 7.48, "r2SCAN+rVV10": 9.38}, "relaxed_work_of_separation_J_per_m2": {"r2SCAN": 7.42, "PBEsol": 7.6, "RPBE": 6.26, "r2SCAN+rVV10": 8.21}, "agreement_on_the_lowest_work": "The methods span 1.95 J/m², or 26% of their mean size.", "peak_traction_GPa": {"r2SCAN": 67.5, "PBEsol": 69.0, "RPBE": 61.4, "r2SCAN+rVV10": 69.6}, "agreement_on_the_traction": "The methods span 8.2 GPa, or 12% of their mean size.", "opening_at_the_peak_r2SCAN_ang": 0.52, "Griffith_toughness_r2SCAN_MPa_sqrt_m": [2.21, 2.35], "stiffness_along_the_normal_r2SCAN_GPa": 737, "cut": {"bonds_broken_in_the_cell": "2 W–C of 2.20 Å", "outermost_atoms": "1 C on the upper face and 1 W on the lower", "gap_between_its_atomic_planes_ang": 1.68, "bonds_broken_per_nm2": 24.2, "rigid_work_per_broken_bond_r2SCAN_eV": 2.22}, "perfect_crystal_r2SCAN": {"space_group": "P-6m2 (187)", "conventional_cell_to_which_the_indices_refer": {"a_ang": 2.912, "c_ang": 2.836, "gamma": 120.0}, "atoms": [{"element": "W", "neighbours_ang": "6 C at 2.199", "bader_charge_e": 1.46}, {"element": "C", "neighbours_ang": "6 W at 2.199", "bader_charge_e": -1.46}]}, "rigid_opening_r2SCAN": {"columns": ["opening_ang", "energy_J_per_m2", "traction_GPa"], "rows": ["0 | 0.0 | 0.02", "0.15 | 0.323 | 39.4", "0.3 | 1.083 | 59.3", "0.45 | 2.035 | 66.8", "0.52 | 2.507 | 67.5", "0.6 | 3.046 | 66.7", "0.8 | 4.327 | 60.6", "1.05 | 5.701 | 49.0", "1.4 | 7.094 | 31.1", "1.9 | 8.12 | 11.0", "2.6 | 8.474 | 2.18", "3.6 | 8.583 | 0.51", "apart | 8.619 | –"]}, "starts_on_the_coarser_mesh_r2SCAN": [{"start": "the rigid cut", "work_J_per_m2": 7.96}, {"start": "the potential's lowest", "work_J_per_m2": 7.42, "ended": "as the one given"}, {"start": "a shake of the best", "work_J_per_m2": 7.42}], "relaxed_slab_r2SCAN": {"work_function_eV": {"upper_face": 5.4, "lower_face": 4.81}, "outermost_atoms_of_the_upper_face": [{"element": "C", "depth_ang": 0.0, "moved_outwards_ang": -0.21, "moved_sideways_ang": 0.0, "neighbours_ang": "4 W at 2.120", "bader_charge_e": -1.22}, {"element": "W", "depth_ang": 0.61, "moved_outwards_ang": 0.03, "moved_sideways_ang": 0.0, "neighbours_ang": "4 C at 2.120, 2 C at 2.227", "bader_charge_e": 1.66}, {"element": "C", "depth_ang": 2.32, "moved_outwards_ang": -0.01, "moved_sideways_ang": 0.0, "neighbours_ang": "4 W at 2.194, 2 W at 2.227", "bader_charge_e": -1.42}], "outermost_atoms_of_the_lower_face": [{"element": "C", "depth_ang": 0.0, "moved_outwards_ang": 0.97, "moved_sideways_ang": 1.42, "neighbours_ang": "4 W at 2.082, 1 W at 2.638", "bader_charge_e": -1.42}, {"element": "W", "depth_ang": 0.45, "moved_outwards_ang": -0.33, "moved_sideways_ang": 1.42, "neighbours_ang": "4 C at 2.082", "bader_charge_e": 1.3}], "structure": {"cell_ang": [[2.836, 0.0, 0.0], [0.0, 2.912, 0.0], [0.0, 0.0, 28.5]], "atoms_ang": ["W 1.418 -1.456 6.577", "C 0.000 0.000 6.123", "W 0.000 -2.912 8.761", "C -1.418 -1.456 9.605", "W 0.000 -4.368 11.293", "C -1.418 -2.912 12.134", "W 0.000 -5.823 13.815", "C -1.418 -4.368 14.656", "W 0.000 -7.279 16.337", "C -1.418 -5.823 17.176", "W 0.000 -8.735 18.860", "C -1.418 -7.279 19.688", "W 0.000 -10.191 21.405", "C -1.418 -8.735 22.010"]}}, "run_times": ["r²SCAN relaxation of the crystal, in VASP (2 atoms): 256 s on 16 vCPUs (AMD EPYC).", "a search of cuts and their faces on the learned potential PET-MAD (14 atoms): 126 s on 16 vCPUs (Intel Xeon).", "r²SCAN relaxation of a slab, in VASP, 2 runs (14 atoms): 722 to 972 s each on 16 vCPUs (AMD EPYC).", "r²SCAN trial of moments, in VASP (14 atoms): 600 s on 16 vCPUs (AMD EPYC).", "r²SCAN relaxation of a slab, from a shake, in VASP (14 atoms): 1,232 s on 16 vCPUs (Intel Xeon).", "r²SCAN single point of the closed cell, in VASP (14 atoms): 542 s on 16 vCPUs (AMD EPYC).", "r²SCAN single point of a slab, in VASP, 2 runs (14 atoms): 1,398 to 1,862 s each on 16 vCPUs (AMD EPYC).", "r²SCAN single point of a partly opened cut, in VASP, 11 runs (14 atoms): 303 to 719 s each on 16 vCPUs (AMD EPYC, Intel Xeon).", "PBEsol relaxation of the crystal, in VASP (2 atoms): 64 s on 16 vCPUs (AMD EPYC).", "PBEsol single point of the closed cell, in VASP (14 atoms): 306 s on 16 vCPUs (AMD EPYC).", "PBEsol single point of a slab, in VASP, 2 runs (14 atoms): 429 to 565 s each on 16 vCPUs (AMD EPYC).", "PBEsol single point of a partly opened cut, in VASP (14 atoms): 282 s on 16 vCPUs (Intel Xeon).", "RPBE relaxation of the crystal, in VASP (2 atoms): 47 s on 16 vCPUs (AMD EPYC).", "RPBE single point of the closed cell, in VASP (14 atoms): 227 s on 16 vCPUs (AMD EPYC).", "RPBE single point of a slab, in VASP, 2 runs (14 atoms): 383 to 744 s each on 16 vCPUs (AMD EPYC).", "RPBE single point of a partly opened cut, in VASP (14 atoms): 318 s on 16 vCPUs (AMD EPYC).", "r²SCAN+rVV10 single point of the closed cell, in VASP (14 atoms): 374 s on 16 vCPUs (Intel Xeon).", "r²SCAN+rVV10 single point of a slab, in VASP, 2 runs (14 atoms): 924 to 1,590 s each on 16 vCPUs (AMD EPYC).", "r²SCAN+rVV10 single point of a partly opened cut, in VASP (14 atoms): 850 s on 16 vCPUs (AMD EPYC).", "a search of faces in a wider cell on the learned potential PET-MAD, 4 runs (28 to 56 atoms): 273 to 1,029 s each on 16 vCPUs (AMD EPYC, Intel Xeon).", "r²SCAN phonons and stiffness of the unstrained crystal, in VASP (32 atoms): 1,684 s on 32 vCPUs (Intel Xeon)."]}